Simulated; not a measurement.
{"subject": "Diffusion of one Mn adatom on Ru(0001) under 1.5% of biaxial tension", "series": ["Adatoms on Ru(0001) under 1.5% of biaxial tension, in which the adatom changes", "Mn adatoms on Ru(0001), under strain, in which the biaxial strain changes"], "substrate": "The cell has Ru₆₄ and one adatom, in 10.95 × 10.95 Å at 60°, and is 21.9 Å high. It was cut from the hcp crystal (a = 2.697 Å in r²SCAN+rVV10, and r²SCAN+rVV10's c/a of 1.577), with close-packed rows along x, and its lowest 32 atoms are held. The clean slab was relaxed in each semilocal method, also from one random shake, which found nothing lower by over 0.02 eV. No other reconstruction was tried, whatever the real face does.", "method": {"r²SCAN+rVV10": "Plane-wave PAW in the DFT code, with a cutoff of 510 eV (the middle of a smooth one), 3 × 3 k-points centred on Γ, Gaussian smearing of 0.15 eV extrapolated to zero, and a dipole correction. Spin is collinear, with a free moment. Each site and saddle is converged to 0.03 eV/Å on DFT's own forces, and each saddle's DFT curvature along its path is negative or nearly zero, unless a doubt says otherwise. Forces had an SCF tolerance of 1e-6 eV an atom, which is looser than the default. Each energy had the default, and the program's search for lower electronic states.", "PBEsol": "Converged in the same way at its own lattice constant (-0.2%), with a cutoff of 420 eV. Its points began at r²SCAN+rVV10's, and it had no search of its own for other sites or paths.", "RPBE": "Converged in the same way at its own lattice constant (+1.4%), with a cutoff of 420 eV. Its points began at r²SCAN+rVV10's, and it had no search of its own for other sites or paths.", "search": "The learned potential PET-OMat-S v1.0.0, corrected to this case's 13 r²SCAN+rVV10 points, proposed the structures. From 6 unlike places it found 2 sites and traced 2 paths between sites, and 4 exchanges with one surface atom, of which DFT followed the lowest if it came within about 0.6 eV of the hops. Every energy here is DFT's, but which sites a saddle joins, and the stability of each point in other directions, rest on that corrected potential. An exchange that DFT didn't follow can still end far below the adatom's lowest site.", "left_out": "The energies have no zero-point or thermal part, and no spin–orbit coupling. The cell is neutral, and the surface has no defects but those named."}, "known_errors": ["No measurement on a strained, capped, alloyed or partly covered metal was compared. Against 87 measured barriers on flat faces, mostly of metals, r²SCAN+rVV10's median error is 26% (0.08 eV), more often too high than too low, which misses our mark of 20%. Between cases that share an adatom or a substrate and differ by over 0.1 eV, it has the right order in 169 of 186 pairs, with a mean error of 47% of the mean difference. The measurements have errors too, and those of different laboratories sometimes differ severalfold. On the 67 that all three have, the median errors are 25% in r²SCAN+rVV10, 26% in PBEsol and 19% in RPBE.", "Against 26 measured adsorption energies of metal atoms, nearly all on metals, r²SCAN+rVV10's median error is 26% (0.53 eV; always guessing the measured median gives 15%), and it binds too strongly in 21. That misses our mark of 10%.", "A harder search from other starts, begun on another potential, was made for 24 random cases of this sort. It changed none of 31 barriers by over 0.03 eV, and 2 more had a value in only one of the searches. Rearranged structures are only met by chance, and it met one over 0.1 eV below the usual search's lowest in 1 of those cases. In one its lowest site was 1.6 eV (20%) higher.", "In 15 random cases on flat metals, two more layers with a finer k-mesh and more vacuum changed barriers by a mean of 0.01 eV (2% of their mean size) and at most 0.03 eV, and adsorption energies by a mean of 0.04 eV (1% or less of their mean size) and at most 0.14 eV. In 1 case the larger cell gave no barrier. In one more the two cells' lowest sites were unlike structures, 2.8 eV apart.", "In 11 random cases on flat metals, a wider cell changed barriers by a mean of 0.01 eV (3% of their mean size) and at most 0.07 eV, and adsorption energies by a mean of 0.04 eV (1% of their mean size) and at most 0.11 eV. In one more the two cells' lowest sites were unlike structures, 1.1 eV apart."], "meanings": "An adsorption energy is from the clean slab and the free atom, and is negative where the atom binds. A barrier for hopping is the highest saddle on the lowest route that was found from the adatom's lowest site to a copy of it, less that site's energy. A structure counts as rearranged, and not as a site, if an atom of the slab has left its place, or if the adatom lies over 2 Å below where it would touch the slab from above (by covalent radii).", "energies_eV": {"barrier for hopping, in the easiest direction": {"r²SCAN+rVV10": 0.178, "PBEsol": 0.232, "RPBE": 0.174}, "adsorption energy": {"r²SCAN+rVV10": -3.712, "PBEsol": -4.044, "RPBE": -3.097}}, "agreement_between_methods": ["The barrier for hopping spans 0.058 eV among these 3 methods, or 30% of their mean size.", "The adsorption energy spans 0.947 eV among these 3 methods, or 26% of their mean size.", "They agree on the sign of each energy that more than one of them gives."], "rates_per_second": {"about": "At 25, 100, 250 and 400 °C, for crossing one copy of that saddle from the site that its barrier counts from, by transition-state theory with no tunnelling or recrossing. Every method takes r²SCAN+rVV10's prefactors, which treat the adatom alone, on a held slab, as a quantum harmonic oscillator. The prefactors haven't been checked against measurements, and an error of 0.1 eV in a barrier changes a rate 49-fold at 25 °C and 5.6-fold at 400 °C.", "hopping, in the easiest direction": {"prefactor": "2.3e12, 2.3e12, 2.3e12, 2.3e12 (from vibrations of 2.8, 2.8 and 5.6 THz at the site, and 3.2 and 5.8 THz across the saddle)", "note": "The barrier is under 3 kT from 400 °C in RPBE. The motion is then no longer by separate hops, and the rate is only a scale.", "r²SCAN+rVV10": "2.3e9, 9.3e9, 4.5e10, 1.1e11", "PBEsol": "2.8e8, 1.7e9, 1.4e10, 4.3e10", "RPBE": "2.7e9, 1.0e10, 4.9e10, 1.2e11", "fastest_over_slowest": "9.6, 6.1, 3.6, 2.7"}}, "routes_in_r²SCAN+rVV10": {"barrier for hopping, in the easiest direction": "Routes of this height span the whole plane. On the corrected potential one of them has 2 moves, of 1.6 and 1.6 Å, and advances by (2.7, 0.0) Å."}, "sites_and_saddles_in_r²SCAN+rVV10": {"lowest site": {"place": "an hcp hollow (above an atom of the second layer)", "nearest_neighbours_A": "3 Ru at 2.54", "height_over_the_clean_slab's_outermost_atom_A": 1.93, "most_displaced_atom_of_the_slab": "Ru, by 0.09 Å", "adatom's_Bader_charge_e": 0.58, "adatom's_Hirshfeld_moment_muB": 4.41, "cell's_moment_muB": 4.06, "change_in_the_work_function_eV": -0.52, "atoms_around_the_adatom_A": "Mn 0.00 0.00 0.00; Ru -1.45 -0.83 -1.91; Ru 1.45 -0.83 -1.91; Ru 0.00 1.67 -1.91; Ru 0.00 -3.16 -1.92; Ru -2.74 1.58 -1.92; Ru 2.74 1.58 -1.92; Ru 0.00 0.00 -3.95"}, "saddle of the hop": {"energy_over_the_lowest_site_eV": 0.178, "place": "0.3 Å from a bridge", "nearest_neighbours_A": "2 Ru at 2.49, 1 Ru at 2.89", "height_over_the_clean_slab's_outermost_atom_A": 2.01, "most_displaced_atom_of_the_slab": "Ru, by 0.09 Å", "adatom's_Bader_charge_e": 0.58, "adatom's_Hirshfeld_moment_muB": 4.55, "cell's_moment_muB": 4.01, "change_in_the_work_function_eV": -0.6, "adatom's_rough_share_of_the_motion_along_the_path": 0.98, "atoms_around_the_adatom_A": "Mn 0.00 0.00 0.00; Ru -1.45 0.26 -2.00; Ru 1.45 0.26 -2.00; Ru 0.00 -2.11 -1.98; Ru 0.00 2.63 -1.99; Ru -2.73 -2.10 -2.01; Ru 2.73 -2.10 -2.01; Ru 0.00 1.06 -4.04"}, "other site 1": {"energy_over_the_lowest_site_eV": 0.156, "place": "an fcc hollow (above no atom of the second layer)", "nearest_neighbours_A": "3 Ru at 2.57", "height_over_the_clean_slab's_outermost_atom_A": 2.0, "most_displaced_atom_of_the_slab": "Ru, by 0.06 Å", "adatom's_Bader_charge_e": 0.59, "adatom's_Hirshfeld_moment_muB": 4.55, "cell's_moment_muB": 3.66, "change_in_the_work_function_eV": -0.59, "atoms_around_the_adatom_A": "Mn 0.00 0.00 0.00; Ru -1.42 0.82 -1.98; Ru 1.42 0.82 -1.98; Ru 0.00 -1.64 -1.98; Ru 0.00 3.15 -1.99; Ru -2.73 -1.58 -1.99; Ru 2.73 -1.58 -1.99"}}, "clean_surface": {"work_function_eV": {"r²SCAN+rVV10": 5.08, "PBEsol": 5.12, "RPBE": 4.78}, "top_layer's_d_band_centre_from_the_Fermi_level_eV": {"r²SCAN+rVV10": {"Ru": -1.52}}}, "free_atom": {"moment_muB": {"r²SCAN+rVV10": 5.0, "PBEsol": 5.0, "RPBE": 5.0}}, "run_times": ["r²SCAN+rVV10 relaxation of a bulk metal in the DFT code (2 atoms): 12 s on 8 vCPUs (AMD EPYC).", "r²SCAN+rVV10 relaxation of a clean slab (64 atoms): 827 s on 16 vCPUs (AMD EPYC).", "search for sites and paths on the learned potential PET-OMat-S v1.0.0 (65 atoms): 176 s on 8 vCPUs (AMD EPYC).", "r²SCAN+rVV10 single points that steer the search in the DFT code, 2 runs (65 atoms): 19 to 20 s each on one H100.", "search for sites and paths on the learned potential PET-OMat-S v1.0.0, corrected to the DFT points so far, 3 runs (65 atoms): 71 to 198 s each on 8 vCPUs (AMD EPYC, Intel Xeon).", "r²SCAN+rVV10 points that settle a minimum, and its search for lower states, in the DFT code, 2 runs (65 atoms): 49 to 76 s each on one H100.", "r²SCAN+rVV10 points that settle a saddle, and its search for lower states, in the DFT code (65 atoms): 71 s on one H100.", "r²SCAN+rVV10 single point of a clean slab, with the search for lower states, in the DFT code (64 atoms): 2,010 s on 16 vCPUs (Intel Xeon 6975P-C).", "r²SCAN+rVV10 states of a free atom in the DFT code (1 atoms): 39 s on 8 vCPUs (AMD EPYC).", "r²SCAN+rVV10 single points for the adatom's vibrations in the DFT code, 2 runs (65 atoms): 35 to 40 s each on one H100.", "PBEsol relaxation of a bulk metal in the DFT code (2 atoms): 8 s on 8 vCPUs (AMD EPYC).", "PBEsol relaxation of a clean slab, 2 runs (64 atoms): 13 to 172 s each on 16 vCPUs (AMD EPYC).", "PBEsol single point of a clean slab, with the search for lower states, in the DFT code (64 atoms): 170 s on 16 vCPUs (AMD EPYC).", "PBEsol states of a free atom in the DFT code (1 atoms): 10 s on 8 vCPUs (AMD EPYC).", "PBEsol points that settle a minimum, and its search for lower states, in the DFT code, 2 runs (65 atoms): 28 to 34 s each on one H100.", "PBEsol points that settle a saddle, and its search for lower states, in the DFT code (65 atoms): 32 s on one H100.", "RPBE relaxation of a bulk metal in the DFT code (2 atoms): 8 s on 8 vCPUs (AMD EPYC).", "RPBE relaxation of a clean slab, 2 runs (64 atoms): 19 to 198 s each on 16 vCPUs (AMD EPYC).", "RPBE single point of a clean slab, with the search for lower states, in the DFT code (64 atoms): 254 s on 16 vCPUs (AMD EPYC).", "RPBE states of a free atom in the DFT code (1 atoms): 13 s on 8 vCPUs (AMD EPYC).", "RPBE points that settle a minimum, and its search for lower states, in the DFT code, 2 runs (65 atoms): 31 to 57 s each on one H100.", "RPBE points that settle a saddle, and its search for lower states, in the DFT code (65 atoms): 38 s on one H100."]}